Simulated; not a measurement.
{"formula": "Sr2CeN2Cl2", "space_group": "I4/mmm", "property": "band gap", "method": {"name": "HSE06, without phonons or spin–orbit coupling, but for the values that name the coupling", "program": "dft", "known_error": "In our three tests on gaps that end in an empty f level, HSE06 without spin–orbit coupling lay 0 to 1.1 eV above the measured optical gap."}, "notes": ["The change that spin–orbit coupling makes to the gap is from HSE06 made self-consistent with it.", "Coordinates of k are in the reciprocal axes of the conventional cell."], "values": {"band_gap_eV": 2.64, "gap_type": "direct", "valence_top_at": "Γ", "conduction_bottom_at": "Γ", "least_direct_gap_eV": 2.64, "band_gap_with_spin_orbit_eV": 2.54, "least_direct_gap_with_spin_orbit_eV": 2.54}, "structure": {"cell": {"a": 4.501, "c": 15.22}, "sites": [["Sr", "4e", 0, 0, 0.39], ["Ce", "2a", 0, 0, 0], ["N", "4c", 0, 0.5, 0], ["Cl", "4e", 0, 0, 0.1892]], "relaxed_in": "r²SCAN", "starting_structure": "a calculated one from the Alexandria database"}, "ground_state": {"method": "r²SCAN", "program": "dft", "energy_above_hull_meV_per_atom": 67, "band_gap_eV": 1.6, "magnetic_order": "none"}, "notes_on_the_results": {"notes": ["The valence bands are as high at the zone-boundary point k = (0, 0, 1), to within 0.01 eV."]}, "run_times": {"this_property": ["HSE06 single point with band energies (7 atoms, 75 k-points, bands at 6 k-points): 34 s on 16 vCPUs (Intel Xeon).", "r²SCAN+SOC single point with band energies (7 atoms, 36 k-points, with a search for the band edges over many further k-points): 7 s on 16 vCPUs (Intel Xeon).", "HSE06+SOC single point with band energies (7 atoms, 75 k-points, bands at 2 k-points): 96 s on 16 vCPUs (AMD EPYC).", "Together these used 37 vCPU-minutes."]}}